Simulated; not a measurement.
{"formula": "Y12Co6In", "space_group": "Im-3", "property": "electric field gradients and quadrupole couplings", "method": {"name": "r²SCAN", "program": "dft", "known_error": "In our tests on 74 crystals, none a known magnet or with a U, 83 quadrupole couplings lay typically 10% from the measured ones, but small ones can be far off, and in four salts with nearly degenerate d orbitals Fe's Mössbauer splittings were mostly 1.6 to 3 times too large."}, "notes": ["The gradients are for atoms at rest. Vzz is the tensor's principal value of largest size. A coupling is the size of eQVzz/h, for the isotope's tabulated quadrupole moment Q (Stone, IAEA, INDC(NDS)-0833, 2021).", "Spin–orbit coupling is left out, which can move the gradients at and beside In. In our tests it moved some heavy elements' by next to nothing, and Bi's in Bi₂Se₃ by over half.", "The gradients are those of the magnetic state, whose order, uneven filling of the orbitals or slight distortion can give a site a gradient or an asymmetry that the structure's symmetry forbids. Where it makes a site's atoms differ, the largest is given. An NQR line leaves out the hyperfine field of that order, which would split it.", "The remaining notes are on the crystal's structure and ground state.", "r²SCAN puts the magnetic metals Cr, Fe and Co too low in energy beside many of their compounds, so one that has been made can seem unstable, most of all where that element is among its competing phases.", "r²SCAN can give a metal moments that are too large, or that the real one lacks, and can choose the wrong order."], "caution": "Some of these results are doubtful; see the notes after them.", "structure": {"cell": {"a": 9.744}, "sites": [["Y", "24g", 0, 0.191, 0.302], ["Co", "12e", 0.1112, 0, 0.5], ["In", "2a", 0, 0, 0]], "relaxed_in": "r²SCAN", "starting_structure": "a calculated one from the Alexandria database"}, "values": {"sites": {"Y": {"Vzz_1e21_V_per_m2": -3.78, "asymmetry": 1.0}, "Co": {"Vzz_1e21_V_per_m2": -5.0, "asymmetry": 0.94, "Vzz_axis": "along ⟨100⟩", "isotope": "59Co", "quadrupole_coupling_size_MHz": 50.8, "highest_NQR_line_MHz": 9.84}, "In": {"Vzz_1e21_V_per_m2": 0.0}}}, "ground_state": {"method": "r²SCAN", "program": "dft", "energy_above_hull_meV_per_atom": 15, "magnetic_order": "ferrimagnetic"}, "notes_on_the_results": {"notes": ["By Löwdin's projections, Co's d orbitals hold 7.94 electrons, and dxy + dx²−y² − (dxz + dyz)/2 − dz² is −0.04, with z along the axis of Vzz. These counts move charge from anions to cations, so they compare only between sites with like neighbours, and to about 0.03 electron. A positive imbalance makes Vzz more positive, but uneven p orbitals, which aren't counted, often outweigh it.", "At Y, a coarser mesh of k-points may change the gradient by up to a quarter, or by 0.04 × 10²¹ V/m² where it is small.", "Where the asymmetry is near 1, Vzz's sign and axis say little."]}, "run_times": {"this_property": ["r²SCAN single point with electric field gradients, 2 runs (19 atoms, spin-polarised): 49 s (6×6×6 k-mesh) and 89 s (8×8×8 k-mesh) on 16 vCPUs (AMD EPYC).", "r²SCAN single point (19 atoms, 6×6×6 k-mesh, spin-polarised): 57 s on 16 vCPUs (AMD EPYC).", "Together these used 52 vCPU-minutes."]}}